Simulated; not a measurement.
{"formula": "Au2TiIn", "space_group": "Fm-3m", "property": "optical response and colour of a metal", "method": {"name": "r²SCAN", "program": "dft", "known_error": "In our tests on 21 metals, its reflectance near 633 nm missed the measured one by 4 percentage points in the median, but by 19 to 28 in copper, TiN and AuAl₂, and in an earlier test by 38 in VN."}, "notes": ["The spectrum is that of independent particles, without local fields or spin–orbit coupling. The free electrons' damping isn't calculated, but taken as 0.1 eV. The transitions between bands are smeared by 0.1 eV, and their lifetimes, which would smooth peaks and dips, are left out.", "A reflectance is a flat surface's at normal incidence, and the colour is that of its mirror reflection in daylight. They and ε are means over polarisations. The film is free-standing and has that mean ε, and the sunlight is AM1.5G. The sphere is far smaller than the wavelength, and a value for a range is a mean over photon energy. The dip is the lowest clear local minimum from 390 to 750 nm, and its place is only rough.", "The lowest plasmon is taken as the first energy at which ε₁ rises through zero with an ε₂ under 2, or under 5 if that zero is sharp. The strongest peak of energy loss can lie far higher. Over 8 eV ε₁ often grazes zero, so the plasmon can be many eV wide, and another zero could have counted. Its energy hasn't been tested against measurement."], "caution": "Some of these results are doubtful; see the notes after them.", "structure": {"cell": {"a": 6.613}, "sites": [["Au", "8c", 0.25, 0.25, 0.25], ["Ti", "4a", 0, 0, 0], ["In", "4b", 0.5, 0.5, 0.5]], "relaxed_in": "r²SCAN", "starting_structure": "a measured one from the Crystallography Open Database"}, "values": {"unscreened_plasma_energy_of_free_electrons_eV": 3.98, "polarisation_of_plasmon_and_onset": "in the direction in which the crystal conducts best", "lowest_plasmon_eV": 11.21, "interband_onset_eV": null, "reflectance_percent": {"450 nm": 57, "550 nm": 53, "633 nm": 50, "650 nm": 49}, "permittivity_at_633_nm": {"ε1": 9.8, "ε2": 21}, "dip_in_reflectance": {"wavelength_nm": 670, "reflectance_percent": 48}, "interband_ε2": {"0.5 eV": 32, "0.75 eV": 30, "1 eV": 27, "1.25 eV": 24, "1.5 eV": 20, "2 eV": 22, "3 eV": 15, "5 eV": 10}, "colour_CIELAB": {"L*": 78, "a*": -1, "b*": -4, "C*": 4}, "sunlight_absorbed_by_an_opaque_piece_percent": 45, "daylight_through_a_10_nm_film_percent": 19, "width_of_hyperbolic_range_eV": null, "absorption_of_a_small_sphere_in_water_um2_per_um3": {"400 to 700 nm": 12, "700 to 1350 nm": 5.5}, "mean_interband_ε2_from_800_to_2500_nm": 27}, "ground_state": {"method": "r²SCAN", "program": "dft", "energy_above_hull_meV_per_atom": 77, "magnetic_order": "antiferromagnetic"}, "notes_on_the_results": {"notes": ["The free electrons' plasma energy is 3.98 eV (4.2 along a, 4.2 along b and 3.4 along c). The plasmon is given for light polarised in the direction in which the crystal conducts best. That polarisation's ε₁ first rises through zero at 0.89 eV, but with an ε₂ of 27 that is too damped to count as a plasmon. The lowest zero that is sharp, or has little loss, is the plasmon at 11.21 eV.", "Up to 8 eV, the mean ε₂ of the transitions between bands has local peaks of 24 at 2.4 eV and 16 at 3.9 eV. For light polarised in the direction in which the crystal conducts best, the ε₂ of the transitions between bands is already over 1 at 0.3 eV, the lowest energy that is looked at, so no onset is given. A clear window, in which it stays under 1 just above the plasmon, is looked for only where the plasmon lies under 5 eV.", "The absorption of a small sphere of it in water has no strong, clear peak between 0.5 and 5 eV, but rises to 51 μm² per μm³ by 5 eV. The sphere's plasmon needs ε₁ near −3.5 and a small ε₂.", "From 0.57 eV to 0.66 eV, ε₁ is negative for one polarisation and positive for another, and that is the widest of several such stretches. But to count as hyperbolic it has to be larger in size than ε₂ in both, and no such range is 0.05 eV wide. Within that stretch it comes nearest at 0.62 eV, where ε is −21 + 31i along a and 0.39 + 53i along c.", "r²SCAN puts the filled d bands of Au too high, so any transitions from them begin too low, in a true metal by some tenths of an eV. These are the figures of the magnetic order that is given, and can change much with that order. The plasma energy and colour can be far off if the moments are false. Its magnetic order, with its orbitals, has less symmetry than the structure, and so adds to any difference between polarisations. Domains, or warmth, would average that part out.", "The order of its spins splits polarisations that the structure makes alike, so its contrast between polarisations and any hyperbolic range may owe something to that order, and aren't given as values.", "The remaining notes are on the crystal's structure and ground state.", "Only some starts reach its moments, and DFT often gives such a metal moments that the real one lacks, so this one's may not be real.", "In its magnetic order, a distortion strains the crystal by up to 1.6%, which is averaged out in the structure that is given."]}, "run_times": {"this_property": ["r²SCAN single point with independent-particle optics (8 atoms, 1,372 k-points, 53 empty bands, spin-polarised): 13 min on 16 vCPUs (AMD EPYC)."]}}